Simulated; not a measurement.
{"formula": "ScV2O6", "space_group": "Cm", "property": "band gap and magnetic moments under pressure", "method": {"name": "r²SCAN+U (U = 1 eV on V), from cells of slightly less and more volume with the shape and atoms relaxed, at 0 K", "program": "dft", "known_error": "In our tests of r²SCAN on nine mostly stiff crystals without moments, the gap's dE/d ln V was on average 1.0 eV from the measured one and its dE/dP 7 meV per GPa, though a soft crystal's error per GPa can be many times that, and those tests say nothing of a magnet's slopes."}, "notes": ["The remaining notes are on the crystal's structure and ground state.", "r²SCAN+U can choose the wrong magnetic order, or give one to a crystal that really has none.", "A U can give moments to a compound with one d electron that really has none, as it does the metal SrVO₃, and VO₂, whose ions really pair."], "caution": "Some of these results are doubtful; see the notes after them.", "values": {"gap_slope_with_pressure_meV_per_GPa": -2.8, "gap_slope_with_log_volume_eV": 0.09, "least_direct_gap_slope_with_log_volume_eV": 0.17, "log_moment_slope_with_log_volume": 0.07, "hydrostatic_bulk_modulus_GPa": 32.0}, "structure": {"cell": {"a": 10.081, "b": 3.49, "c": 6.942, "beta": 100.02}, "sites": [["Sc", "2a", 0, 0, 0], ["V", "2a", 0.2388, 0, 0.6653], ["V", "2a", 0.7427, 0, 0.3027], ["O", "2a", 0.0961, 0, 0.7479], ["O", "2a", 0.196, 0, 0.3746], ["O", "2a", 0.3691, 0, 0.8595], ["O", "2a", 0.6008, 0, 0.0916], ["O", "2a", 0.7717, 0, 0.5945], ["O", "2a", 0.8867, 0, 0.2185]], "relaxed_in": "r²SCAN+U (U = 1 eV on V)", "starting_structure": "a calculated one from the Alexandria database"}, "ground_state": {"method": "r²SCAN+U", "program": "dft", "energy_above_hull_meV_per_atom": 54, "band_gap_eV": 0.65, "magnetic_order": "ferromagnetic", "kind_of_order_is_decided_in_this_method": false}, "notes_on_the_results": {"notes": ["With 2% less and more volume (steps of 0.02 in ln V), and the shape and atoms relaxed, in the same magnetic order, the pressure changes by +0.66 and −0.62 GPa, which is a bulk modulus of 32.0 GPa. Each 1% of volume changes a by 0.64%, b by −0.08% and c by 0.30%, and the angles too.", "The r²SCAN+U gap changes by −3 meV when squeezed and by 0 meV when stretched, so dE/d ln V is 0.09 eV and dE/dP is −2.8 meV per GPa. The two sides differ, so that slope is rough.", "The least direct gap changes by −4 meV when squeezed and by +3 meV when stretched, so its dE/d ln V is 0.17 eV and its dE/dP is −5.4 meV per GPa.", "The integral of the spin density's size, which is 0.14 μB per atom, changes by −0.14% when squeezed and by +0.14% when stretched, so d ln m/d ln V is 0.07. The net moment doesn't change.", "Its elastic constants give a hydrostatic bulk modulus of 30.3 GPa instead, so the modulus and any slopes are rough.", "A slope of under 1 eV in the volume is within the method's error, so even its sign is unsure.", "The remaining notes are on the crystal's structure and ground state.", "The magnetic order is undecided, since the lowest states are too close to rank with confidence."]}, "run_times": {"this_property": ["r²SCAN+U relaxation in a fixed cell, 9 runs (9 atoms, 384 k-points, spin-polarised): from 56 s (5 steps) to 3.4 min (8 steps) on 16 vCPUs, summing to 21 min.", "r²SCAN+U single point with band energies, 3 runs (9 atoms, 384 k-points, spin-polarised): from 16 s (bands at 87 k-points) to 18 s (bands at 81 k-points) on 16 vCPUs (AMD EPYC), summing to 51 s.", "Together these used 5.7 vCPU-hours."]}}